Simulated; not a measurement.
{"formula": "Al3NiC3", "space_group": "R-3m", "property": "random alloy", "of": {"alloy": "(Al1-xNix)4C3", "x": 0.25}, "method": {"name": "r²SCAN on a special quasirandom cell of 56 atoms, at 0 K and without the entropy of mixing", "program": "The DFT code, and icet 4.0 for the arrangement", "known_error": "We have no test on such alloys, and in our tests on eight alloys of two metals, the mixing energy missed the measured or fitted one by 17 meV per atom on average, and by 48 in Cu–Au."}, "notes": ["In our tests on metals, r²SCAN made strong magnets' moments 14% too large on average, and gave moments to many that have no magnetic order, which can also shift a mixing energy.", "The distances are means over each shared site's 4 nearest atoms.", "Ni is spread evenly over 2 kinds of site, though real atoms may prefer one.", "The formation energy is relative to fcc Al, ferromagnetic fcc Ni and graphite."], "caution": "Some of these results are doubtful; see the notes after them.", "structure": {"cell": {"a": 3.321, "c": 24.515}, "sites": [[{"Al": 0.75, "Ni": 0.25}, "6c", 0, 0, 0.1289], [{"Al": 0.75, "Ni": 0.25}, "6c", 0, 0, 0.296], ["C", "3a", 0, 0, 0], ["C", "6c", 0, 0, 0.2171]], "relaxed_in": "r²SCAN", "starting_structure": "one between the relaxed Al4C3 and Ni4C3, both begun in the structure of Al4C3, which is a measured one from the Crystallography Open Database"}, "values": {"mixing_energy_meV_per_atom": 147.8, "interaction_parameter_eV_per_shared_site": 1.379, "formation_energy_eV_per_atom": 0.139, "net_spin_moment_μB_per_atom": 0.06, "mean_sizes_of_spin_moments_in_atomic_spheres_μB": {"Ni": 0.28}, "density_g_per_cm3": 3.74, "volume_Å3_per_atom": 11.15, "volume_above_vegards_law_percent": 1.3, "mean_nearest_neighbour_distances_Å": {"Al–C": 2.05, "Ni–C": 2.04}}, "ground_state": {"method": "r²SCAN", "program": "dft", "energy_above_hull_meV_per_atom": 450}, "notes_on_the_results": {"notes": ["The cell has no gap in r²SCAN, so HSE06 wasn't run.", "By a learned potential, Ni4C3 would distort in this structure and gain 50 meV per atom. Its energy and volume leave that out, while the alloy's cell was free to distort, so the mixing energy may be too low, and the departure from Vegard's law may be the distortion's.", "Among measured and predicted phases the hull is of Al4C3 (R-3m), Ni2Al3 (P-3m1) and C, and lies 302 meV per atom below the end members in this structure, from which the mixing energy is taken.", "The mixing energy takes the end members on the cell's own k-points, and would be 147.8 meV per atom with them on their usual meshes. In our tests on small cells of metals, the k-points left errors of up to 4 meV per atom in the mixing energy.", "Neither end member was found to have moments, and the cell was started with parallel spins on Ni. Another cell, which was started without spin, gave a mixing energy of 148.7 meV per atom, at x = 0.25. No other start was tried, so a lower state may exist.", "The structure is the supercell's average, in Al4C3's symmetry, and the atoms lie up to 0.69 Å from its sites. A learned potential took the relaxation's first steps, and DFT finished it."]}, "run_times": {"this_property": ["r²SCAN single point, 2 runs (7 atoms): 3 s (121 k-points, spin-polarised) and 3 s (578 k-points) on 4 vCPUs (AMD EPYC).", "r²SCAN relaxation (7 atoms, 121 k-points, 5 steps): 3 s on 4 vCPUs (AMD EPYC).", "r²SCAN single point with band energies, 2 runs (7 atoms, 121 k-points): 3 s (bands at 95 k-points) and 9 s (bands at 22 k-points) on 4 vCPUs.", "The learned potential PET-OMat, first guess at the structure, which DFT may not use (7 atoms): 7 s on 4 vCPUs (AMD EPYC).", "r²SCAN single point, 14 runs: from 4 s (7 atoms, 578 k-points, light settings) to 47 s (7 atoms, 1,200 k-points) on 4 vCPUs, summing to 3.9 min.", "r²SCAN single point, 3 runs: from 17 s (14 atoms, 392 k-points, spin-polarised, light settings) to 3.0 min (56 atoms, 150 k-points) on 16 vCPUs, summing to 5.7 min.", "r²SCAN relaxation, 3 runs (7 atoms): from 8 s (256 k-points, 7 steps) to 25 s (722 k-points, 6 steps) on 4 vCPUs, summing to 41 s.", "r²SCAN relaxation, 3 runs: from 10 s (7 atoms, 1,350 k-points, 5 steps) to 4.9 min (56 atoms, 72 k-points, spin-polarised, 5 steps) on 16 vCPUs, summing to 6.9 min.", "r²SCAN single point with band energies (7 atoms, 722 k-points, bands at 319 k-points): 25 s on 4 vCPUs (Intel Xeon).", "The learned potential PET-OMat, relaxations of the shaken end members, with the choice of their supercell (56 atoms): 58 s on 4 vCPUs (Intel Xeon).", "icet and the learned potential PET-OMat, search for a special quasirandom structure, and its relaxation to start DFT from (56 atoms): 32 s on 4 vCPUs (Intel Xeon).", "r²SCAN relaxation, unconverged, 2 runs (56 atoms, 72 k-points, 6 steps): 3.3 min and 22 min (spin-polarised) on 16 vCPUs (Intel Xeon).", "Together these used 11 vCPU-hours.", "Its runs, timed or not, include those on its pure end members."]}}